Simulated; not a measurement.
{"formula": "Ag3UCl8", "space_group": "C222", "property": "altermagnetism and spin splitting", "method": {"name": "r²SCAN+U (U = 1 eV on uranium)", "program": "dft", "known_error": "Its classing of a given order agreed with a second analysis for all 137 antiferromagnets in our tests, so it is as sure as the calculated order and structure."}, "notes": ["These values belong to the calculated collinear order, which may well not be the real one, and another order would have others.", "In the calculated order, spins are opposed in half of the U–U pairs at 6.26 Å and in all at 8.60 Å. The real crystal's pattern can be another.", "The values leave out spin–orbit coupling.", "The remaining notes are on the crystal's structure and ground state.", "The moments on uranium are the spins alone, without the orbital moment, which opposes the spin and is usually as large or larger. The real moments on uranium, and their order, may be quite different, or they may vanish.", "In our tests on UO₂, CeO₂ and CeF₃, the gap in r²SCAN+U was about 1 to 3 eV too narrow (against the measured gaps in Chen and Kaltsoyannis, J. Phys. Chem. C 126, 11426, 2022; Lukens et al., Chemical Science, 2023; and Itoh et al., Journal of Luminescence, 2009).", "With spin–orbit coupling a gap in r²SCAN+U is usually too narrow, so it needn't be nearer the real one than the gap without.", "r²SCAN+U can choose the wrong magnetic order, or give one to a crystal that really has none."], "caution": "The crystal's structure or ground state is in some doubt; see the notes after the results.", "values": {"is_altermagnet": false, "largest_spin_moment_within_a_sphere_μB": 1.12}, "structure": {"cell": {"a": 9.094, "b": 8.599, "c": 8.786}, "sites": [["Ag", "2a", 0, 0, 0], ["Ag", "4k", 0.25, 0.25, 0.8763], ["U", "2d", 0, 0, 0.5], ["Cl", "4g", 0, 0.284, 0], ["Cl", "4h", 0, 0.2884, 0.5], ["Cl", "8l", 0.2004, -0.0027, 0.7073]], "relaxed_in": "r²SCAN+U (U = 1 eV on uranium)", "starting_structure": "a calculated one from the Alexandria database"}, "ground_state": {"method": "r²SCAN+U", "program": "dft", "energy_above_hull_meV_per_atom": 46, "magnetic_order": "antiferromagnetic", "kind_of_order_is_decided_in_this_method": false}, "notes_on_the_results": {"notes": ["It isn't an altermagnet, since a translation takes one spin's atoms to the other's, which makes the two spins' bands the same at every k-point. None of the orders that were searched is one.", "The remaining notes are on the crystal's structure and ground state.", "The magnetic order is undecided, since the lowest states are too close to rank with confidence."]}}